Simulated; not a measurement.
{"formula": "BaCdP4O12", "space_group": "P2_1/c", "property": "relaxed structure and formation energy", "method": {"name": "r²SCAN", "program": "dft", "known_error": "On oxides and halides in our tests, it missed measured formation enthalpies by 0.07 eV per atom and volumes by 1% on average. Its competing phases and elements may have used any of our builds. Put on one zero, their energies agreed within 0.13 meV per atom in nine of ten, but about one magnetic run in fifty ended in another state."}, "notes": ["A learned potential took the relaxation's first steps, and DFT finished it. No distortion of lower symmetry was looked for, except any that an order of spins or orbitals brings, so the crystal may be unstable against one.", "The hull is built from a list of measured and predicted phases of these elements, in the same method. Most of those were relaxed by a learned potential and then loosely by DFT, which in a few left the potential's cell as it was.", "A label such as P1 counts that element's sites, in the structure's order.", "The formation energy is relative to bcc Ba, hcp Cd, black P (measured enthalpies usually start from red P or else from white P, which lies higher) and O₂ molecules.", "Our list of phases has no other structure of this formula, so none was compared.", "The gap in r²SCAN is typically 20 to 30% too narrow, by our tests."], "structure": {"cell": {"a": 7.247, "b": 9.256, "c": 16.575, "beta": 115.21}, "sites": [["Ba", "4e", 0.1485, 0.1084, 0.1331], ["Cd", "4e", 0.3463, 0.7311, 0.8424], ["P", "4e", 0.0831, 0.1009, 0.3232], ["P", "4e", 0.2786, 0.7494, 0.0404], ["P", "4e", 0.3096, 0.5193, 0.1736], ["P", "4e", 0.3123, 0.1639, 0.9415], ["O", "4e", 0.0212, 0.7065, 0.2505], ["O", "4e", 0.0751, 0.5077, 0.1556], ["O", "4e", 0.1414, 0.6547, 0.5623], ["O", "4e", 0.1856, 0.0451, 0.8864], ["O", "4e", 0.1991, 0.1814, 0.4161], ["O", "4e", 0.2148, 0.7219, 0.9434], ["O", "4e", 0.2277, 0.0019, 0.3074], ["O", "4e", 0.2997, 0.5937, 0.0851], ["O", "4e", 0.3753, 0.1326, 0.6713], ["O", "4e", 0.3922, 0.1551, 0.0409], ["O", "4e", 0.4258, 0.6096, 0.2539], ["O", "4e", 0.4954, 0.1886, 0.9122]], "relaxed_in": "r²SCAN", "before_relaxation": {"source": "a calculated one from the Materials Project", "space_group": "P2_1/c", "cell": {"a": 7.351, "b": 9.412, "c": 16.794, "beta": 115.26}, "sites": [["Ba", "4e", 0.1478, 0.1078, 0.1329], ["Cd", "4e", 0.3459, 0.7292, 0.8426], ["P", "4e", 0.0808, 0.1002, 0.3226], ["P", "4e", 0.2797, 0.7499, 0.0408], ["P", "4e", 0.3099, 0.5206, 0.1736], ["P", "4e", 0.3118, 0.1674, 0.9418], ["O", "4e", 0.0221, 0.7047, 0.2511], ["O", "4e", 0.0762, 0.5092, 0.1553], ["O", "4e", 0.1468, 0.6532, 0.5635], ["O", "4e", 0.1862, 0.0482, 0.8884], ["O", "4e", 0.1979, 0.1801, 0.4152], ["O", "4e", 0.2133, 0.7224, 0.944], ["O", "4e", 0.2232, 0.0011, 0.3067], ["O", "4e", 0.3005, 0.5955, 0.0857], ["O", "4e", 0.3732, 0.1305, 0.6704], ["O", "4e", 0.3902, 0.1602, 0.0409], ["O", "4e", 0.4265, 0.6085, 0.2542], ["O", "4e", 0.494, 0.1902, 0.9128]]}}, "values": {"formation_energy_eV_per_atom": -2.461, "energy_above_hull_meV_per_atom": 0, "cohesive_energy_eV_per_atom": 5.28, "band_gap_eV": 5.41, "gap_is_direct": true, "least_direct_gap_eV": 5.41, "density_g_per_cm3": 3.73, "volume_Å3_per_atom": 13.97, "magnetic_order": "none", "dimensions_of_bonding": 3, "is_polar": false, "nearest_neighbours_Å": {"P–O": 1.47, "Cd–O": 2.25, "Ba–O": 2.69}, "neighbours": {"Ba": "9 O at 2.69 to 3.05 Å", "Cd": "6 O at 2.25 to 2.32 Å [CdO₆ trigonal prism]", "P1, P2, P3 and P4": "4 O at 1.47 to 1.61 Å", "O1, O6, O7, O9, O10 and O11": "1 P at 1.49 to 1.50 Å, 1 Cd at 2.25 to 2.32 Å (P–O–Cd 133 to 139°) and 1 Ba at 2.82 to 2.87 Å", "O2, O5, O8 and O12": "2 P at 1.59 to 1.61 Å (132 to 141° apart)", "O3": "1 P at 1.49 Å and 2 Ba at 2.69 and 3.05 Å", "O4": "1 P at 1.47 Å and 1 Ba at 2.71 Å"}, "shortest_distances_of_other_pairs_Å": {"Ba–P": 3.38, "Ba–Cd": 3.81}, "lowest_mixture_of_other_formulas": [{"formula": "BaP2O6", "space_group": "P2_1/c", "share_of_atoms": 0.5, "formation_energy_eV_per_atom": -2.737, "structure_is_from": "the Materials Project"}, {"formula": "CdP2O6", "space_group": "Pbca", "share_of_atoms": 0.5, "formation_energy_eV_per_atom": -2.176, "structure_is_from": "the Materials Project"}], "energy_above_that_mixture_meV_per_atom": -5}, "measured": ["Measured: volume 13.77 Å³/atom (diffraction)."], "notes_on_the_results": {"notes": ["Through its 9 O, Ba shares a face with 1 Cd, edges with 1 Ba, 1 Cd and 2 P, and corners with 1 Cd and 5 P. Through its 6 O, Cd shares a face with 1 Ba, an edge with 1 Ba, and corners with 1 Ba and 6 P. Through its 4 O, each P shares an edge with 0 to 1 Ba, and corners with 0 to 2 Ba, 1 to 2 Cd and 2 P (P–O–P 132 to 141°).", "The relaxed crystal is itself among the listed phases, one from the Materials Project, and the Materials Project or the COD lists a sample in its space group.", "No moments survive from a start with parallel spins.", "The band gap is direct, at Γ."]}, "run_times": {"relaxation_and_ground_state": ["The learned potential PET-MAD, first guess at the structure, which DFT may not use (72 atoms): 26 s on 4 vCPUs (AMD EPYC).", "r²SCAN single point, 2 runs (72 atoms): 17 s (40 k-points) and 48 s (12 k-points, spin-polarised) on 16 vCPUs.", "r²SCAN relaxation (72 atoms, 12 k-points, 6 steps): 33 s on 16 vCPUs (Intel Xeon).", "r²SCAN single point with band energies, 2 runs (72 atoms, 12 k-points): 32 s (bands at 5 k-points) and 50 s (bands at 34 k-points) on 16 vCPUs (Intel Xeon).", "Together these used 50 vCPU-minutes."]}}